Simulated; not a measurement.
{"formula": "CaLa2Pd4Ga2", "space_group": "C2/m", "property": "relaxed structure and formation energy", "method": {"name": "r²SCAN", "program": "dft", "known_error": "On alloys and other crystals with few anions or none in our tests, it missed measured formation enthalpies by 0.05 eV per atom and volumes by 1.5% on average. Its competing phases and elements may have used any of our builds. Put on one zero, their energies agreed within 0.13 meV per atom in nine of ten, but about one magnetic run in fifty ended in another state."}, "notes": ["A learned potential took the relaxation's first steps, and DFT finished it. No distortion of lower symmetry was looked for, except any that an order of spins or orbitals brings, so the crystal may be unstable against one.", "The hull is built from a list of measured and predicted phases of these elements, in the same method. Most of those were relaxed by a learned potential and then loosely by DFT, which in a few left the potential's cell as it was.", "In our tests the cohesive energies of 22 transition metals missed by 0.4 eV per atom on average, and a compound carries its elements' errors in proportion.", "The states at the Fermi level are averaged over about 0.1 eV.", "A label such as Pd1 counts that element's sites, in the structure's order.", "Our list of phases has no other structure of this formula, so none was compared."], "values": {"formation_energy_eV_per_atom": -0.815, "energy_above_hull_meV_per_atom": 51, "cohesive_energy_eV_per_atom": 4.37, "band_gap_eV": 0.0, "states_at_fermi_level_per_eV_per_atom": 0.61, "unenhanced_sommerfeld_coefficient_mJ_per_K2_per_mol_of_atoms": 1.43, "density_g_per_cm3": 7.41, "volume_Å3_per_atom": 21.99, "magnetic_order": "none", "dimensions_of_bonding": 3, "is_polar": false, "nearest_neighbours_Å": {"Pd–Ga": 2.55, "La–Pd": 2.91, "Ca–Pd": 3.02}, "neighbours": {"Ca": "8 Pd (2 at 3.02, 4 at 3.25 and 2 at 3.45 Å) and 6 Ga (2 at 3.51 and 4 at 3.62 Å)", "La": "6 Pd at 2.91 to 3.20 Å, 4 Ga (1 at 3.29, 2 at 3.44 and 1 at 3.57 Å) and 3 La (1 at 3.50 and 2 at 3.92 Å)", "Pd1": "2 Ga at 2.69 Å, 2 Pd at 2.81 and 2.83 Å, 5 La (1 at 3.04, 2 at 3.08 and 2 at 3.20 Å) and 1 Ca at 3.45 Å", "Pd2": "3 Ga (2 at 2.55 and 1 at 2.60 Å), 3 Pd (2 at 2.76 and 1 at 2.83 Å), 1 La at 2.91 Å and 3 Ca (1 at 3.02 and 2 at 3.25 Å)", "Ga": "5 Pd (2 at 2.55, 1 at 2.60 and 2 at 2.69 Å), 4 La (1 at 3.29, 2 at 3.44 and 1 at 3.57 Å) and 3 Ca (1 at 3.51 and 2 at 3.62 Å) [distorted icosahedron]"}, "shortest_distances_of_other_pairs_Å": {"Ca–La": 4.0}, "lowest_mixture_of_other_formulas": [{"formula": "LaPd2Ga", "space_group": "Pnma", "share_of_atoms": 0.296, "formation_energy_eV_per_atom": -0.898, "structure_is_from": "the Materials Project"}, {"formula": "Ca2Pd2Ga", "space_group": "C2/c", "share_of_atoms": 0.278, "formation_energy_eV_per_atom": -0.8, "structure_is_from": "the Materials Project"}, {"formula": "LaPdGa", "space_group": "Pnma", "share_of_atoms": 0.278, "formation_energy_eV_per_atom": -0.89, "structure_is_by_analogy": true}, {"formula": "La3Pd5", "space_group": "Fdd2", "share_of_atoms": 0.148, "formation_energy_eV_per_atom": -0.879, "structure_is_by_analogy": true}], "energy_above_that_mixture_meV_per_atom": 51}, "structure": {"cell": {"a": 10.402, "b": 4.4, "c": 8.74, "beta": 98.23}, "sites": [["Ca", "2a", 0, 0, 0], ["La", "4i", 0.3819, 0, 0.6241], ["Pd", "4i", 0.0908, 0, 0.6357], ["Pd", "4i", 0.2708, 0, 0.9119], ["Ga", "4i", 0.3131, 0, 0.2124]], "relaxed_in": "r²SCAN", "before_relaxation": {"source": "a calculated one from the Open Quantum Materials Database", "space_group": "C2/m", "cell": {"a": 10.458, "b": 4.432, "c": 8.799, "beta": 97.57}, "sites": [["Ca", "2a", 0, 0, 0], ["La", "4i", 0.3803, 0, 0.6224], ["Pd", "4i", 0.0888, 0, 0.6351], ["Pd", "4i", 0.2715, 0, 0.9107], ["Ga", "4i", 0.3162, 0, 0.2127]]}}, "notes_on_the_results": {"notes": ["The formation energy is relative to fcc Ca, double hcp La, fcc Pd (ferromagnetic in r²SCAN, unlike the real metal; the moments lower that metal by about 10 meV per Pd atom) and α-Ga.", "No lower state came from starting with parallel spins."]}, "run_times": {"relaxation_and_ground_state": ["The learned potential PET-MAD, first guess at the structure, which DFT may not use (9 atoms): 12 s on 4 vCPUs (Intel Xeon).", "r²SCAN single point, 2 runs (9 atoms): 13 s (180 k-points, light settings) and 36 s (60 k-points, spin-polarised) on 4 vCPUs (Intel Xeon).", "r²SCAN single point, 3 runs (9 atoms): from 8 s (480 k-points) to 15 s (180 k-points, spin-polarised, light settings) on 16 vCPUs, summing to 34 s.", "r²SCAN relaxation (9 atoms, 200 k-points, 6 steps): 9 s on 16 vCPUs (AMD EPYC).", "r²SCAN single point with band energies (9 atoms, 240 k-points, bands at 347 k-points): 30 s on 16 vCPUs (Intel Xeon).", "Together these used 24 vCPU-minutes."]}}